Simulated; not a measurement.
{"formula": "Ti3As", "space_group": "P4_2/n", "property": "surface energy and work function", "of": {"face": "(0 0 1)", "termination": "As (out of TiAs), with Ti (out of TiAs) at 0.38 Å and Ti at 1.28 Å beneath it as cut"}, "method": {"name": "r²SCAN on a slab", "program": "dft", "known_error": "In our r²SCAN tests on four faces of Fe and Ni, work functions were 0.25 to 1.0 eV too low, and Fe's mean surface energy matched measurement; other magnets' are untested."}, "notes": ["The slab was started in the crystal's magnetic order, and no other was tried at the face.", "The surface stress is rough: in our test on one face of a metal, it went from 0.8 to 1.9 N/m with the mesh and the thickness.", "The moments are sizes, for each element's outermost atoms, however deep those lie. Each is within a sphere whose radius is about 0.4 of its atom's shortest bond, so a change in that bond at the face changes the value by that alone.", "The cut isn't flat, but goes round some atoms.", "The cut breaks 31.2 Ti–Ti (2.83 to 3.19 Å) and 19.5 Ti–As (2.58 to 2.69 Å) bonds per nm², for the two new faces together.", "The slab is bare and stoichiometric. A learned potential (PET-OMat) chose its cut and starting positions, from which r²SCAN relaxed it. A reconstruction may have been missed, and no other thickness was tried."], "caution": "Some of these results are doubtful; see the notes after them.", "structure": {"origin_choice": 2, "cell": {"a": 10.135, "c": 5.109}, "sites": [["Ti", "8g", 0.0345, 0.5681, 0.2438], ["Ti", "8g", 0.1066, 0.2219, 0.0367], ["Ti", "8g", 0.145, 0.6675, 0.7123], ["As", "8g", 0.0449, 0.2087, 0.5383]], "relaxed_in": "r²SCAN", "starting_structure": "a calculated one from the Materials Project", "slab": {"atoms": 64, "thickness_A": 10.2, "surface_cell": {"a": 10.13, "b": 10.13, "gamma": 90.0}}}, "values": {"surface_energy_J_per_m2": 1.86, "work_function_eV": 3.94, "tensile_surface_stress_averaged_over_directions_N_per_m": 1.2, "outer_atoms_move_out_from_slab_middle_A": {"As": 0.01}, "moment_within_spheres_of_topmost_atoms_μB": {"Ti": 0.86}, "their_moment_within_spheres_in_the_crystal_μB": {"Ti": 0.09}}, "ground_state": {"method": "r²SCAN", "program": "dft", "energy_above_hull_meV_per_atom": 0, "magnetic_order": "antiferromagnetic"}, "notes_on_the_results": {"notes": ["Those differ slightly, which adds to the error of any difference between the runs, and can by itself fail a check.", "Another cut of this face gives 1.93 J/m².", "The remaining notes are on the crystal's structure and ground state.", "Only some starts reach its moments, and DFT often gives such a metal moments that the real one lacks, so this one's may not be real."]}, "run_times": {"this_property": ["The learned potential PET-OMat, first guess at the structure, which DFT may not use (32 atoms): 8 s on 4 vCPUs (Intel Xeon).", "The learned potential PET-OMat, screening and relaxations of candidate slabs, 3 runs (at most 96 atoms): from 37 s (1 face) to 2.2 min (8 faces) on 16 vCPUs, summing to 3.6 min.", "r²SCAN relaxation in a fixed cell, 4 runs (64 atoms, spin-polarised, cell with vacuum): from 4.9 min (24 k-points, 5 steps) to 11 min (32 k-points, 6 steps) on 16 vCPUs (Intel Xeon), summing to 34 min.", "r²SCAN single point, 8 runs (spin-polarised): from 4.0 min (32 atoms, 462 k-points) to 16 min (64 atoms, 66 k-points, cell with vacuum) on 16 vCPUs (Intel Xeon), summing to 61 min.", "r²SCAN relaxation in a fixed cell (64 atoms, 32 k-points, spin-polarised, cell with vacuum, 4 steps): 3.2 h on 16 vCPUs (Intel Xeon).", "Together these used 77 vCPU-hours.", "These runs were for 5 cuts of its faces together."]}}